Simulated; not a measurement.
{"formula": "MoPd2Au", "space_group": "P4/mmm", "property": "optical response and colour of a metal", "method": {"name": "r²SCAN", "program": "dft", "known_error": "In our tests on 21 metals, its reflectance near 633 nm missed the measured one by 4 percentage points in the median, but by 19 to 28 in copper, TiN and AuAl₂, and in an earlier test by 38 in VN."}, "notes": ["The spectrum is that of independent particles, without local fields or spin–orbit coupling. The free electrons' damping isn't calculated, but taken as 0.1 eV. The transitions between bands are smeared by 0.1 eV, and their lifetimes, which would smooth peaks and dips, are left out.", "A reflectance is a flat surface's at normal incidence, and the colour is that of its mirror reflection in daylight. They and ε are means over polarisations. The film is free-standing and has that mean ε, and the sunlight is AM1.5G. The sphere is far smaller than the wavelength, and a value for a range is a mean over photon energy. The dip is the lowest clear local minimum from 390 to 750 nm, and its place is only rough.", "r²SCAN puts the filled d bands of Au too high, so any transitions from them begin too low, in a true metal by some tenths of an eV.", "The lowest plasmon is taken as the first energy at which ε₁ rises through zero with an ε₂ under 2, or under 5 if that zero is sharp. The strongest peak of energy loss can lie far higher. Over 8 eV ε₁ often grazes zero, so the plasmon can be many eV wide, and another zero could have counted. Its energy hasn't been tested against measurement."], "structure": {"cell": {"a": 2.769, "c": 8.123}, "sites": [["Mo", "1a", 0, 0, 0], ["Pd", "2h", 0.5, 0.5, 0.2358], ["Au", "1b", 0, 0, 0.5]], "relaxed_in": "r²SCAN", "starting_structure": "a calculated one from the Open Quantum Materials Database"}, "values": {"unscreened_plasma_energy_of_free_electrons_eV": 6.41, "least_unscreened_plasma_energy_over_polarisations_eV": 5.01, "polarisation_of_plasmon_and_onset": "across c", "lowest_plasmon_eV": 9.84, "interband_onset_eV": null, "reflectance_percent": {"450 nm": 60, "550 nm": 57, "633 nm": 56, "650 nm": 57}, "permittivity_at_633_nm": {"ε1": -1.4, "ε2": 22}, "dip_in_reflectance": {"wavelength_nm": 580, "reflectance_percent": 55}, "interband_ε2": {"0.5 eV": 80, "0.75 eV": 48, "1 eV": 39, "1.25 eV": 32, "1.5 eV": 29, "2 eV": 21, "3 eV": 20, "5 eV": 6.5}, "plasmonic_quality_−ε1/ε2_at_633_nm": 0.07, "colour_CIELAB": {"L*": 80, "a*": -1, "b*": -3, "C*": 3}, "sunlight_absorbed_by_an_opaque_piece_percent": 33, "daylight_through_a_10_nm_film_percent": 17, "width_of_hyperbolic_range_eV": 0.0, "absorption_of_a_small_sphere_in_water_um2_per_um3": {"400 to 700 nm": 11, "700 to 1350 nm": 4.1}, "mean_interband_ε2_from_800_to_2500_nm": 42}, "ground_state": {"method": "r²SCAN", "program": "dft", "energy_above_hull_meV_per_atom": 0, "magnetic_order": "none"}, "notes_on_the_results": {"notes": ["The free electrons' plasma energy is 6.41 eV (7.0 across c and 5.0 along c). The plasmon is given for light polarised across c, where the crystal conducts best. That polarisation's ε₁ first rises through zero at 2.10 eV, but with an ε₂ of 24 that is too damped to count as a plasmon. The lowest zero that is sharp, or has little loss, is the plasmon at 9.84 eV.", "Up to 8 eV, the mean ε₂ of the transitions between bands has a local peak of 27 at 2.4 eV. For light polarised across c, the ε₂ of the transitions between bands is already over 1 at 0.3 eV, the lowest energy that is looked at, so no onset is given. A clear window, in which it stays under 1 just above the plasmon, is looked for only where the plasmon lies under 5 eV.", "At 633 nm, depending on the polarisation, it reflects 58% across c and 53% along c, a contrast of 5 points.", "The absorption of a small sphere of it in water has no strong, clear peak between 0.5 and 5 eV, but rises to 71 μm² per μm³ by 5 eV. The sphere's plasmon needs ε₁ near −3.5 and a small ε₂.", "From 2.89 eV to 3.28 eV, ε₁ is negative for one polarisation and positive for another, and that is the widest of several such stretches. But to count as hyperbolic it has to be larger in size than ε₂ in both, and no such range is 0.05 eV wide. Within that stretch it comes nearest at 3.00 eV, where ε is −9.2 + 21i across c and 1.3 + 19i along c."]}, "run_times": {"this_property": ["r²SCAN single point with independent-particle optics (4 atoms, 968 k-points, 35 empty bands, k·p interpolation between the k-points): 8.4 min on 4 vCPUs (AMD EPYC)."]}}